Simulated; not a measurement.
{"material": "amorphous SiO₂/largely crystalline HfO₂ with an oxide layer of 75% Ho and 25% Nb", "family": "dipole layers between amorphous silica and largely crystalline hafnia", "design": {"dopant": "Nb", "codopant": "Ho", "share": 75}, "added_cations_1e14_per_cm2": {"Ho": 5.44, "Nb": 1.81}, "method": "Learned potentials made this structure. NEP89 quenched the two films, and PET-MAD relaxed them, and then, with every mass set to 25 u, melted the middle of the stack at 5000 K, held it at 3200 K for 4.5 ps, cooled it to 1400 K in 9 ps and then to 100 K, and relaxed it. r²SCAN in our DFT code at 500 eV (PAW, Γ point, dipole correction) then relaxed it for up to 12 steps, towards 0.12 eV/Å. Atoms tagged 0 stayed where the potentials put them, and those tagged 2 moved as one body. The undoped stacks' and crystalline oxides' values were calculated beforehand in our DFT code, with the same PAW files. A threshold shift is the vacuum step of a blank, which is the same stack with a layer of HfO₂, less this stack's. The learned potential is poor for open 4f shells, so it melted Y in place of Ho, and only the DFT relaxation tells the two apart. There Ho is trivalent, with its 4f electrons held in the core, so their levels are left out of the gap.", "check_against_measurements": "This method missed its check: for six elements, differences between mean shifts were 0.32 V off, where 0.25 was allowed and predicting no change gives 0.44. That supports a large change's direction, and not its size. The other quantities are unchecked. No measured shift was compared for Ho. No measured shift was compared for Nb.", "limits": "There is no silicon channel, gate metal or fixed charge, and the layer was put at the interface by hand. The potentials have no explicit long-range electrostatics. PET-MAD's energies favour large dipoles more than r²SCAN's do, so it probably exaggerates differences between layers. The slab's free faces can set its gap. The melt's height is fixed by an assumed volume for each oxide, which the added thickness mostly repeats.", "note": "This is one small glass. Its step scatters from glass to glass by 0.6 to 1.2 V, depending on the layer, so only the mean of many is a prediction. A state's shares are as our DFT code divides it among the atoms, and another division would give other shares.", "caution": "Some of these results are doubtful; see the notes after them.", "zero_of_the_shifts": "The blank only adds HfO₂ to HfO₂, which should shift nothing, yet its vacuum step lies 0.26 ± 0.05 V from that of the stack with no layer, for an unknown cause. So the zero of these shifts is unsure by about that much, and those from the blank were mostly more negative than the measured ones.", "threshold_shift_of_all_cells_V": {"mean": -0.393, "standard_error": 0.077, "cells": 127, "mean_from_the_stack_with_no_layer": -0.137}, "r2SCAN": {"vacuum_step_hafnia_less_silica_eV": -1.558, "slab_gap_eV": 3.211, "highest_filled_state_shares": {"Si": 0.02, "O": 0.95, "Hf": 0.02, "Ho": 0.02, "Nb": 0.0}, "lowest_empty_state_shares": {"Si": 0.01, "O": 0.32, "Hf": 0.04, "Ho": 0.01, "Nb": 0.62}, "threshold_shift_V": 0.018, "largest_force_left_eV_per_angstrom": 0.097, "dopants": {"Ho": {"effective_coordination_number": 4.61, "oxygen_bond_angstrom": 2.21, "share_of_its_oxygens_on_Si": 0.43, "share_of_its_oxygens_on_Hf": 0.57}, "Nb": {"effective_coordination_number": 4.35, "oxygen_bond_angstrom": 1.911, "share_of_its_oxygens_on_Si": 0.4, "share_of_its_oxygens_on_Hf": 0.4}}, "Si_O_Si_bridges": 40, "oxygens_on_one_Si": 16, "O_O_bonds": 0}, "structure_from_the_learned_potentials": {"cell_angstrom": [10.5, 10.5, 30.0], "elements": "Si O Si O O O O Si Si Si O Si Si O O O O O Si O O O Si Si O O Si O O Si Si O Si O O O O O Si O O Si O O O O O Si Si O O O O Si Si O O O O O O Si Si O O O O Si O Si O O O Hf Hf O Hf Hf O Hf Hf O O O O O O O O O Hf Hf Hf O O O O O O O Hf Hf Hf Hf O O O O Hf O O O Hf O O Hf O O O O O Hf O O O O O Hf O O O O Hf O Hf Hf Hf Hf O O O O O Hf Ho Ho Ho Ho O O Ho O O O O O O O Nb O Nb O O Ho O O", "tags": "1111100100001101100111010101011000010011100001010010110000011100101110112221112112112111112221111212111212121111121222121121221211121111121112211111111111111111111111", "positions_angstrom": [[6.388, 6.789, 9.88], [7.8, 6.968, 12.866], [0.637, 3.714, 10.724], [2.65, 6.834, 14.699], [7.391, 0.477, 10.22], [4.228, 0.771, 6.249], [3.615, 0.023, 8.604], [10.497, 6.509, 10.398], [8.544, 1.323, 6.365], [1.654, 8.799, 6.869], [7.317, 7.693, 6.346], [6.32, 3.353, 6.401], [2.348, 5.537, 15.687], [5.215, 4.583, 9.037], [10.498, 6.438, 8.79], [6.636, 5.677, 11.024], [10.372, 2.298, 10.905], [3.289, 8.769, 6.7], [4.272, 9.977, 7.219], [6.899, 8.149, 10.577], [1.335, 6.895, 11.18], [0.95, 5.602, 16.488], [1.027, 1.058, 6.08], [5.646, 3.083, 9.389], [3.034, 5.487, 8.266], [6.709, 3.168, 10.648], [7.544, 6.204, 6.989], [9.391, 7.576, 10.843], [8.376, 9.32, 8.229], [3.257, 8.414, 14.895], [6.859, 4.303, 11.819], [3.107, 3.1, 7.375], [0.102, 6.146, 7.211], [7.594, 2.522, 5.816], [7.888, 10.376, 5.949], [0.372, 0.24, 12.588], [9.104, 5.886, 6.682], [1.35, 9.315, 8.411], [0.28, 0.745, 11.085], [9.878, 10.444, 10.029], [10.115, 4.954, 10.762], [2.081, 4.222, 7.91], [1.308, 1.248, 7.686], [0.946, 4.78, 6.903], [2.177, 1.953, 5.302], [1.571, 3.835, 12.057], [8.712, 1.345, 8.009], [7.354, 0.304, 11.863], [7.343, 9.203, 6.949], [6.665, 4.953, 6.409], [3.282, 9.092, 16.393], [1.139, 9.95, 5.822], [5.832, 0.234, 12.3], [4.076, 5.621, 9.484], [8.544, 0.18, 9.133], [5.803, 9.532, 7.341], [6.145, 2.661, 7.88], [0.892, 7.412, 6.561], [7.179, 6.339, 8.568], [6.82, 5.758, 15.846], [1.436, 3.682, 9.313], [8.754, 2.75, 13.367], [2.012, 0.276, 8.797], [4.918, 3.121, 5.564], [3.686, 5.302, 10.985], [10.025, 1.533, 5.72], [1.822, 0.606, 10.377], [8.095, 7.976, 11.686], [4.478, 2.16, 9.954], [3.613, 2.255, 6.075], [4.833, 7.07, 9.483], [8.199, 9.476, 12.332], [2.03, 9.68, 22.849], [9.036, 8.009, 23.979], [0.297, 5.572, 22.371], [2.076, 7.036, 18.542], [9.032, 2.67, 21.74], [7.323, 0.364, 19.633], [9.046, 4.583, 22.876], [0.152, 9.777, 14.413], [5.551, 7.926, 20.251], [7.287, 6.764, 24.107], [0.733, 9.275, 16.399], [7.275, 1.126, 21.568], [5.534, 1.616, 23.553], [9.315, 0.267, 15.686], [7.387, 8.964, 20.536], [9.245, 7.192, 18.186], [0.228, 9.014, 20.514], [8.217, 1.449, 12.608], [3.777, 0.281, 23.386], [7.278, 0.28, 23.398], [5.534, 8.017, 23.972], [3.729, 8.991, 20.646], [3.791, 3.678, 21.329], [8.977, 1.719, 19.715], [0.464, 1.285, 17.77], [3.789, 9.203, 24.689], [5.516, 1.778, 19.78], [9.037, 1.613, 23.569], [0.273, 0.514, 19.643], [3.774, 5.649, 18.566], [3.738, 0.397, 19.753], [3.797, 5.575, 22.369], [3.832, 6.386, 20.48], [2.036, 1.617, 23.551], [4.984, 2.854, 15.867], [2.025, 7.11, 22.172], [5.513, 2.501, 17.759], [3.887, 1.167, 21.624], [5.278, 4.335, 18.645], [5.514, 9.757, 19.18], [2.036, 2.7, 21.757], [5.547, 4.589, 22.866], [1.645, 1.296, 15.233], [0.276, 0.279, 23.396], [5.527, 7.109, 22.167], [3.786, 6.762, 24.11], [9.403, 8.287, 14.854], [0.282, 9.199, 24.698], [3.934, 0.913, 17.691], [9.225, 8.899, 16.851], [7.276, 9.202, 24.698], [3.018, 1.773, 12.905], [2.046, 4.587, 22.868], [0.287, 6.758, 24.116], [7.298, 3.68, 21.295], [7.302, 5.573, 22.369], [0.278, 3.671, 21.324], [7.215, 3.48, 17.181], [9.52, 4.437, 18.24], [5.535, 9.682, 22.837], [6.384, 3.959, 15.093], [0.22, 6.318, 20.319], [2.008, 0.218, 16.97], [9.052, 7.856, 20.153], [5.542, 2.696, 21.76], [2.033, 8.012, 23.978], [5.892, 4.212, 13.147], [7.268, 8.677, 16.552], [0.181, 1.154, 21.598], [9.039, 7.106, 22.171], [9.03, 9.676, 22.852], [1.998, 8.011, 20.243], [4.046, 0.731, 11.33], [7.012, 7.579, 14.657], [8.917, 2.005, 16.984], [7.327, 5.48, 18.104], [3.636, 5.386, 16.591], [2.06, 1.648, 19.982], [2.468, 5.786, 12.517], [8.33, 4.05, 12.509], [10.328, 2.722, 13.743], [5.301, 7.173, 18.377], [8.061, 2.846, 14.849], [2.297, 4.336, 14.541], [4.872, 8.338, 14.654], [2.034, 9.87, 18.922], [1.733, 2.596, 13.85], [6.929, 0.933, 17.65], [0.523, 5.485, 18.427], [2.164, 9.202, 14.007], [7.33, 6.37, 20.293], [5.35, 9.432, 17.055], [9.049, 9.843, 18.732], [1.984, 4.468, 18.84]]}, "structure_after_r2SCAN": {"cell_angstrom": [10.5, 10.5, 30.0], "elements": "Si O Si O O O O Si Si Si O Si Si O O O O O Si O O O Si Si O O Si O O Si Si O Si O O O O O Si O O Si O O O O O Si Si O O O O Si Si O O O O O O Si Si O O O O Si O Si O O O Hf Hf O Hf Hf O Hf Hf O O O O O O O O O Hf Hf Hf O O O O O O O Hf Hf Hf Hf O O O O Hf O O O Hf O O Hf O O O O O Hf O O O O O Hf O O O O Hf O Hf Hf Hf Hf O O O O O Hf Ho Ho Ho Ho O O Ho O O O O O O O Nb O Nb O O Ho O O", "tags": "1111100100001101100111010101011000010011100001010010110000011100101110112221112112112111112221111212111212121111121222121121221211121111121112211111111111111111111111", "positions_angstrom": [[6.373, 6.827, 9.857], [7.704, 7.048, 12.88], [0.569, 3.756, 10.683], [2.56, 6.976, 14.62], [7.389, 0.517, 10.206], [4.228, 0.771, 6.249], [3.615, 0.023, 8.604], [10.426, 6.511, 10.39], [8.544, 1.323, 6.365], [1.654, 8.799, 6.869], [7.317, 7.693, 6.346], [6.32, 3.353, 6.401], [2.235, 5.705, 15.628], [5.221, 4.608, 9.011], [10.498, 6.438, 8.79], [6.611, 5.729, 11.011], [10.324, 2.333, 10.852], [3.289, 8.769, 6.7], [4.272, 9.977, 7.219], [6.871, 8.195, 10.549], [1.268, 6.864, 11.181], [0.84, 5.814, 16.429], [1.027, 1.058, 6.08], [5.634, 3.108, 9.376], [3.034, 5.487, 8.266], [6.679, 3.207, 10.646], [7.544, 6.204, 6.989], [9.338, 7.587, 10.856], [8.376, 9.32, 8.229], [3.177, 8.554, 14.843], [6.818, 4.356, 11.803], [3.107, 3.1, 7.375], [0.102, 6.146, 7.211], [7.594, 2.522, 5.816], [7.888, 10.376, 5.949], [0.33, 0.352, 12.566], [9.104, 5.886, 6.682], [1.35, 9.315, 8.411], [0.262, 0.796, 11.049], [9.875, 10.441, 10.027], [10.006, 4.958, 10.698], [2.081, 4.222, 7.91], [1.308, 1.248, 7.686], [0.946, 4.78, 6.903], [2.177, 1.953, 5.302], [1.477, 3.926, 12.032], [8.712, 1.345, 8.009], [7.31, 0.366, 11.846], [7.343, 9.203, 6.949], [6.665, 4.953, 6.409], [3.205, 9.261, 16.332], [1.139, 9.95, 5.822], [5.782, 0.31, 12.27], [4.079, 5.634, 9.469], [8.544, 0.18, 9.133], [5.803, 9.532, 7.341], [6.145, 2.661, 7.88], [0.892, 7.412, 6.561], [7.179, 6.339, 8.568], [6.764, 5.963, 15.822], [1.422, 3.702, 9.31], [8.69, 2.815, 13.366], [2.012, 0.276, 8.797], [4.918, 3.121, 5.564], [3.685, 5.316, 10.969], [10.025, 1.533, 5.72], [1.807, 0.642, 10.368], [8.041, 8.021, 11.684], [4.448, 2.208, 9.941], [3.613, 2.255, 6.075], [4.821, 7.087, 9.45], [8.15, 9.532, 12.314], [1.928, 9.938, 22.781], [8.934, 8.267, 23.911], [0.194, 5.83, 22.303], [1.975, 7.282, 18.478], [8.932, 2.925, 21.673], [7.225, 0.598, 19.58], [8.943, 4.84, 22.809], [0.065, 9.907, 14.378], [5.453, 8.17, 20.187], [7.184, 7.022, 24.039], [0.643, 9.456, 16.363], [7.173, 1.382, 21.504], [5.432, 1.874, 23.486], [9.221, 0.427, 15.63], [7.292, 9.212, 20.493], [9.147, 7.411, 18.141], [0.12, 9.264, 20.458], [8.155, 1.505, 12.621], [3.675, 0.539, 23.318], [7.176, 0.538, 23.33], [5.431, 8.275, 23.905], [3.63, 9.243, 20.602], [3.689, 3.939, 21.26], [8.876, 1.957, 19.642], [0.36, 1.471, 17.692], [3.686, 9.461, 24.621], [5.419, 2.026, 19.722], [8.934, 1.87, 23.502], [0.173, 0.755, 19.58], [3.69, 5.896, 18.496], [3.641, 0.639, 19.696], [3.694, 5.833, 22.302], [3.739, 6.642, 20.41], [1.933, 1.874, 23.484], [4.902, 3.119, 15.832], [1.923, 7.368, 22.105], [5.431, 2.727, 17.704], [3.782, 1.432, 21.56], [5.204, 4.594, 18.565], [5.42, 10.0, 19.145], [1.934, 2.953, 21.688], [5.444, 4.847, 22.798], [1.592, 1.427, 15.176], [0.173, 0.536, 23.328], [5.424, 7.367, 22.099], [3.684, 7.02, 24.042], [9.307, 8.427, 14.836], [0.18, 9.456, 24.63], [3.848, 1.119, 17.632], [9.126, 9.087, 16.805], [7.173, 9.46, 24.63], [2.98, 1.916, 12.866], [1.943, 4.844, 22.8], [0.184, 7.016, 24.048], [7.196, 3.937, 21.23], [7.199, 5.831, 22.301], [0.175, 3.931, 21.261], [7.151, 3.674, 17.143], [9.41, 4.715, 18.24], [5.433, 9.94, 22.769], [6.356, 4.146, 15.072], [0.131, 6.577, 20.267], [1.926, 0.392, 16.92], [8.949, 8.1, 20.094], [5.44, 2.953, 21.697], [1.93, 8.27, 23.91], [5.848, 4.284, 13.126], [7.168, 8.905, 16.492], [0.078, 1.417, 21.532], [8.937, 7.364, 22.103], [8.928, 9.934, 22.784], [1.896, 8.261, 20.176], [3.992, 0.825, 11.336], [6.923, 7.767, 14.638], [8.801, 2.126, 16.927], [7.262, 5.672, 18.048], [3.521, 5.588, 16.541], [1.956, 1.891, 19.915], [2.455, 5.825, 12.48], [8.284, 4.11, 12.498], [10.262, 2.796, 13.731], [5.176, 7.461, 18.297], [7.99, 2.952, 14.842], [2.183, 4.466, 14.522], [4.785, 8.462, 14.59], [1.941, 10.097, 18.882], [1.672, 2.721, 13.803], [6.831, 1.141, 17.593], [0.434, 5.728, 18.372], [2.08, 9.343, 13.967], [7.217, 6.619, 20.221], [5.25, 9.591, 17.04], [8.94, 10.072, 18.675], [1.903, 4.72, 18.784]]}, "notes_on_the_results": {"known_limit": "Where our DFT code holds a lanthanide's 4f shell in the core, it uses pslibrary's PAW files with an added f projector. That projector was set by agreement with VASP, so a repeat in VASP isn't wholly independent. "}, "run_times": ["melt and quench of 2 cells with the learned potential PET-MAD, 64 runs (166 atoms): 2,017 to 4,886 s each on 4 vCPUs (AMD EPYC, Intel Xeon).", "r²SCAN relaxation in our DFT code, 128 runs (166 atoms): 128 to 1,450 s each on 16 vCPUs (AMD EPYC, Intel Xeon).", "HSE06 single point in our DFT code, 4 runs (166 atoms): 413 to 630 s each on 16 vCPUs (AMD EPYC)."]}